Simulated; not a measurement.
{"material": "amorphous Si₆₂Al₃₈ oxynitride with 15% N", "nominal_atomic_percent": {"Al": 14.16, "N": 9.41, "O": 53.33, "Si": 23.1}, "how_its_cells_were_made": "The learned potential PET-MAD-S 1.6 cooled 6 melts of about 102 atoms (starting temperature 3800 to 4400 K) at 85 to 98 K/ps, with its pressure corrected to DFT's, to 45% of their starting temperature, and then to 300 K in a few ps. VASP, in r²SCAN+rVV10 without spin, then relaxed each glass's atoms and volume at 0 K. Springs kept the hot anions from pairing. So fast a quench leaves more disorder than a real glass has, and the composition may really crystallise or unmix.", "cell": "Number 2 of 6. One cell's values scatter about the glass's.", "atoms_in_the_cell": {"Al": 15, "N": 9, "O": 55, "Si": 23}, "structure": {"method": "A learned potential's quench, last relaxed in r²SCAN+rVV10 by our DFT code.", "cubic_cell_side_angstrom": 10.737, "positions_angstrom": {"Al": [[2.04, 4.65, 7.87], [3.4, 7.53, 1.29], [4.89, 5.11, 8.99], [5.8, 10.03, 2.1], [10.21, 4.39, 3.36], [7.43, 4.81, 0.48], [7.35, 4.12, 8.07], [7.6, 9.68, 3.97], [7.89, 7.86, 1.26], [4.69, 9.39, 4.83], [2.82, 10.14, 6.93], [8.53, 1.29, 7.41], [0.97, 8.27, 10.38], [4.56, 2.38, 7.91], [6.22, 7.58, 6.11]], "N": [[4.28, 6.1, 2.09], [5.36, 0.66, 0.99], [5.6, 3.86, 7.32], [3.04, 3.21, 8.45], [7.42, 7.59, 7.6], [6.34, 4.34, 1.95], [6.84, 5.34, 9.44], [3.07, 10.04, 5.1], [4.29, 4.34, 10.63]], "O": [[0.31, 4.94, 7.77], [0.26, 8.82, 8.94], [0.99, 2.21, 1.85], [9.64, 9.35, 6.76], [1.57, 3.85, 10.54], [10.7, 4.75, 5.15], [10.69, 6.27, 2.76], [6.59, 5.08, 4.78], [9.79, 6.85, 6.31], [8.68, 6.06, 0.81], [3.1, 1.83, 0.18], [2.12, 7.74, 2.36], [1.03, 9.55, 0.83], [9.87, 2.49, 3.56], [3.2, 8.67, 7.84], [2.87, 7.88, 10.34], [8.23, 2.63, 8.6], [2.46, 4.87, 6.21], [5.13, 6.26, 6.49], [8.6, 4.82, 3.32], [7.19, 7.96, 10.41], [5.77, 10.17, 9.16], [4.29, 0.62, 7.32], [8.17, 3.3, 0.35], [9.67, 0.47, 8.42], [5.45, 9.22, 6.48], [4.78, 8.55, 1.93], [0.05, 8.86, 3.36], [8.48, 4.72, 6.93], [9.0, 2.19, 6.02], [7.24, 2.67, 3.97], [7.46, 9.42, 2.19], [0.97, 0.6, 3.92], [6.99, 0.54, 7.06], [5.11, 7.12, 9.1], [1.49, 6.87, 4.74], [4.39, 4.15, 4.73], [0.56, 6.6, 0.1], [1.24, 10.65, 7.3], [5.86, 10.27, 3.88], [9.93, 0.24, 2.02], [9.58, 8.33, 1.2], [6.92, 6.99, 2.47], [5.2, 7.73, 4.38], [10.25, 2.15, 10.42], [5.54, 2.0, 9.33], [7.75, 8.35, 5.21], [8.54, 0.33, 4.29], [3.93, 3.09, 2.33], [3.29, 0.5, 2.61], [1.96, 4.36, 3.69], [7.71, 0.81, 10.38], [2.97, 2.03, 4.63], [3.11, 5.95, 8.56], [10.49, 4.35, 1.46]], "Si": [[2.58, 0.52, 4.11], [5.39, 7.18, 2.82], [3.53, 7.51, 8.85], [0.94, 7.51, 3.36], [7.13, 4.25, 3.46], [10.52, 9.47, 1.83], [3.05, 3.27, 10.12], [3.95, 1.45, 1.47], [5.39, 4.8, 5.87], [5.71, 10.47, 7.55], [9.93, 5.28, 6.67], [4.75, 4.58, 1.5], [8.73, 8.05, 6.59], [10.63, 10.01, 7.92], [1.55, 5.28, 5.02], [6.84, 7.09, 9.12], [0.06, 1.31, 2.83], [0.43, 3.09, 0.6], [6.09, 0.74, 10.16], [8.63, 2.13, 10.13], [3.3, 3.4, 3.89], [10.26, 6.04, 1.14], [8.54, 1.89, 4.54]]}}, "density": {"method": "The volume that VASP's r²SCAN+rVV10 gave after the learned potential's quench.", "known_error": "It was 4% from the measured density (root mean square) in 45 oxide glasses and dense films.", "g_per_cm3": 2.76}, "thermal_conductivity": {"method": "Calculated by the harmonic theory of Allen and Feldman, in r²SCAN+rVV10 without spin, by our plane-wave PAW DFT code. That relaxed the cell's atoms again at its volume, to 0.003 eV/Å, and found its force constants by perturbation theory, at 500 eV and Γ. They were interpolated to 4×4×4 wavevectors, with the long-ranged forces of the Born charges. A mode's diffusivity sums its couplings to the others by the heat flux, and we gave that sum's delta function a Gaussian's standard deviation of 1.5 meV, which is four spacings of the lower half of the modes. The modes have Bose–Einstein statistics, and the structure is frozen at every temperature. Anharmonicity, the long free paths of sound waves, any electrons' heat and a film's interfaces are left out.", "known_error": "It usually reads low, and it failed its check on films. For about 55 bulk oxide glasses at room temperature, it gave a median 0.8 of the measured value, and 0.65 to 1.1 for eight in ten. About a quarter of those were measured as diffusivities, which we multiplied by our own heat capacities. For 19 oxide and nitride films the median was 0.8 too, but that range was 0.5 to 1.6, and it predicted the changes between one laboratory's films no better than assuming none. In–Zn and In–Ga–Zn oxides read 0.45 to 0.75, and no oxide of Hf or Zr could be checked. Other temperatures are nearly unchecked, and the cold values can be much lower still, as Si₃N₄'s was at 100 K.", "at_300_k_w_per_m_k": 1.1, "along_x_y_and_z_at_300_k_w_per_m_k": [1.17, 0.977, 1.15], "by_temperature_w_per_m_k": {"100 K": 0.479, "150 K": 0.713, "200 K": 0.883, "250 K": 1.01, "300 K": 1.1, "400 K": 1.22, "500 K": 1.3, "600 K": 1.35}}, "dielectric_response": {"method": "Perturbation theory in r²SCAN+rVV10 by our DFT code, on a shifted 2×2×2 mesh, with the ions' part from the harmonic modes at Γ. One soft mode can dominate that part in a cell.", "known_error": "These weren't themselves checked against measurements. In 356 oxide cells both constants were a median 2% above those of a method in VASP, whose static constant erred by about 25% against measured oxides. That one was 1.6 to 1.8 times too high for five of nine films with much La or Zr, and only 0.4 to 0.6 of the four highest measured constants, those of Nb₂O₅, SrTa₂O₆, LaLuO₃ and a bismuth borate.", "electronic_dielectric_constant": 2.69, "static_dielectric_constant": 6.53, "mean_born_charges_e": {"Al": 2.75, "N": -2.07, "O": -1.75, "Si": 3.21}}, "run_times": ["r²SCAN+rVV10 relaxation, perturbation theory with a field and Allen–Feldman sums in our DFT code (102 atoms): 359 s on 16 vCPUs (AMD EPYC)."]}